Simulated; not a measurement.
{"material": "amorphous SiO₂/largely crystalline HfO₂ with an oxide layer of 50% Eu and 50% Rb", "family": "dipole layers between amorphous silica and largely crystalline hafnia", "design": {"dopant": "Eu", "codopant": "Rb", "share": 50}, "added_cations_1e14_per_cm2": {"Eu": 3.63, "Rb": 3.63}, "method": "Learned potentials made this structure. NEP89 quenched the two films, and PET-MAD relaxed them, and then, with every mass set to 25 u, melted the middle of the stack at 5000 K, held it at 3200 K for 4.5 ps, cooled it to 1400 K in 9 ps and then to 100 K, and relaxed it. r²SCAN in VASP at 420 eV (PAW, Γ point, dipole correction) then relaxed it for up to 12 steps, towards 0.12 eV/Å. Atoms tagged 0 stayed where the potentials put them, and those tagged 2 moved as one body. A threshold shift is the vacuum step of a blank, which is the same stack with a layer of HfO₂, less this stack's. The learned potential is poor for open 4f shells, so it melted Y in place of Eu, and only the DFT relaxation tells the two apart. There Eu is trivalent, with its 4f electrons held in the core, so their levels are left out of the gap. Our DFT code has no PAW file of Eu, Gd or Yb with 4f in the core, so VASP calculated these cells. The undoped ones are our DFT code's.", "check_against_measurements": "This method missed its check: for six elements, differences between mean shifts were 0.32 V off, where 0.25 was allowed and predicting no change gives 0.44. That supports a large change's direction, and not its size. The other quantities are unchecked. No measured shift was compared for Eu. No measured shift was compared for Rb.", "limits": "There is no silicon channel, gate metal or fixed charge, and the layer was put at the interface by hand. The potentials have no explicit long-range electrostatics. PET-MAD's energies favour large dipoles more than r²SCAN's do, so it probably exaggerates differences between layers. The slab's free faces can set its gap. The melt's height is fixed by an assumed volume for each oxide, which the added thickness mostly repeats.", "note": "This is one small glass. Its step scatters from glass to glass by 0.6 to 1.2 V, depending on the layer, so only the mean of many is a prediction. A state's shares are of its weight inside VASP's PAW spheres, and another division would give other shares.", "zero_of_the_shifts": "The blank only adds HfO₂ to HfO₂, which should shift nothing, yet its vacuum step lies 0.26 ± 0.05 V from that of the stack with no layer, for an unknown cause. So the zero of these shifts is unsure by about that much, and those from the blank were mostly more negative than the measured ones.", "threshold_shift_of_all_cells_V": {"mean": -1.35, "standard_error": 0.097, "cells": 124, "mean_from_the_stack_with_no_layer": -1.085}, "r2SCAN": {"vacuum_step_hafnia_less_silica_eV": -0.334, "slab_gap_eV": 4.019, "highest_filled_state_shares": {"O": 0.93, "Si": 0.0, "Hf": 0.07, "Eu": 0.0, "Rb": 0.0}, "lowest_empty_state_shares": {"O": 0.48, "Si": 0.29, "Hf": 0.05, "Eu": 0.13, "Rb": 0.04}, "threshold_shift_V": -0.942, "largest_force_left_eV_per_angstrom": 0.188, "dopants": {"Eu": {"effective_coordination_number": 5.27, "oxygen_bond_angstrom": 2.285, "share_of_its_oxygens_on_Si": 0.2, "share_of_its_oxygens_on_Hf": 0.8}, "Rb": {"effective_coordination_number": 6.31, "oxygen_bond_angstrom": 2.981, "share_of_its_oxygens_on_Si": 0.45, "share_of_its_oxygens_on_Hf": 0.6}}, "Si_O_Si_bridges": 47, "oxygens_on_one_Si": 3, "O_O_bonds": 0}, "structure_from_the_learned_potentials": {"cell_angstrom": [10.5, 10.5, 29.0], "elements": "O O O O O O Si O Si Si Si O O O O O Si Si Si O O O O O O Si Si Si O O O Si O O O O Si O O O O Si O O O O Si Si O O Si Si O O Si O O O O O Si Si Si Si O O O Si O O O Si O O Hf O O Hf Hf Hf O O O Hf O O O O Hf O O O Hf O O Hf O O O O Hf O Hf O O Hf O O O O O O Hf Hf Hf O Hf Hf O O O Hf Hf O Hf O O O Hf O Hf O O O O O O O O Hf Hf O O Hf O Eu O Rb O O O Eu Rb O O Eu O Eu Rb Rb", "tags": "0100011001001011101011011001110111101000011011110111000011000001101010102222111211211221221221212221112212222111221111111222111212112121212222111111111111111111", "positions_angstrom": [[2.609, 7.785, 8.047], [6.27, 5.463, 11.534], [5.663, 5.964, 8.264], [4.306, 8.141, 6.099], [8.296, 1.01, 5.936], [7.668, 7.831, 11.786], [9.398, 0.68, 11.981], [8.242, 5.737, 7.259], [5.286, 4.387, 8.198], [9.042, 3.741, 11.115], [10.488, 8.053, 6.213], [6.395, 3.799, 7.189], [3.034, 2.945, 11.591], [2.153, 3.563, 5.479], [5.475, 2.8, 12.036], [1.339, 9.799, 9.118], [2.117, 4.33, 11.415], [8.825, 5.439, 5.773], [1.3, 8.188, 8.903], [3.838, 4.085, 7.536], [4.724, 1.148, 10.042], [2.76, 5.797, 11.829], [0.274, 1.742, 5.769], [5.156, 3.856, 9.709], [3.041, 8.453, 12.339], [6.728, 1.001, 6.266], [0.624, 3.317, 6.013], [4.132, 9.545, 12.93], [7.772, 6.642, 9.578], [9.784, 0.217, 10.484], [6.477, 1.127, 7.894], [5.703, 0.248, 9.061], [0.826, 7.154, 13.09], [6.727, 9.897, 10.039], [7.548, 3.419, 10.551], [6.797, 8.0, 7.283], [0.783, 3.449, 9.118], [1.538, 8.068, 5.695], [9.853, 0.628, 7.964], [2.889, 5.972, 6.024], [6.051, 10.086, 5.842], [1.924, 7.27, 11.932], [1.113, 1.889, 9.449], [4.785, 4.361, 5.119], [3.849, 0.617, 12.461], [1.89, 4.396, 9.804], [4.23, 1.841, 11.456], [0.288, 0.504, 9.258], [9.567, 6.902, 5.475], [9.874, 3.861, 9.769], [6.997, 9.336, 11.549], [7.646, 6.331, 11.154], [9.976, 4.324, 5.443], [4.895, 9.647, 8.164], [7.15, 6.618, 8.076], [6.222, 2.207, 5.282], [5.582, 9.182, 12.291], [1.329, 7.541, 10.403], [7.487, 4.775, 5.01], [0.604, 3.731, 7.568], [3.409, 4.463, 6.002], [5.507, 8.925, 6.845], [6.265, 3.812, 5.568], [6.106, 3.906, 11.004], [4.245, 9.49, 14.53], [0.049, 7.833, 7.865], [9.325, 2.357, 11.947], [2.859, 7.511, 6.464], [8.816, 5.3, 11.765], [9.984, 9.557, 5.864], [7.96, 10.427, 12.293], [9.77, 0.587, 6.357], [8.898, 3.678, 21.976], [1.905, 8.929, 21.983], [7.149, 10.343, 22.461], [3.649, 1.283, 23.99], [1.536, 4.979, 18.149], [3.646, 0.664, 18.619], [1.724, 3.808, 19.841], [5.4, 2.43, 23.564], [5.138, 1.912, 19.12], [1.994, 9.993, 18.153], [3.654, 8.974, 23.941], [1.955, 8.749, 19.858], [0.22, 7.8, 19.482], [1.902, 6.207, 22.173], [7.151, 6.534, 23.985], [0.119, 5.075, 20.311], [7.15, 5.093, 22.46], [1.901, 3.68, 21.979], [7.209, 4.89, 20.38], [5.403, 3.676, 21.977], [3.65, 10.342, 22.465], [8.138, 5.042, 15.49], [8.9, 8.927, 21.979], [3.766, 6.035, 17.794], [0.152, 6.534, 23.988], [5.399, 0.956, 22.176], [7.151, 1.284, 23.986], [8.444, 7.367, 18.639], [8.773, 3.227, 16.224], [10.423, 2.527, 17.149], [8.899, 2.431, 23.561], [3.652, 3.725, 23.935], [0.497, 4.243, 15.216], [1.903, 7.678, 23.565], [1.901, 0.957, 22.175], [0.15, 1.285, 23.988], [3.652, 6.532, 23.986], [6.608, 7.807, 15.669], [3.457, 7.287, 16.231], [3.666, 4.497, 20.169], [0.15, 10.344, 22.464], [3.651, 5.093, 22.459], [8.9, 8.972, 19.779], [2.869, 7.205, 19.186], [5.598, 3.777, 19.785], [1.815, 3.44, 16.533], [10.334, 6.918, 16.385], [0.134, 10.116, 20.338], [5.538, 4.821, 18.112], [5.401, 7.679, 23.561], [1.901, 2.43, 23.563], [0.15, 8.975, 23.939], [4.984, 8.569, 16.361], [0.097, 2.544, 19.956], [7.241, 10.114, 20.227], [8.9, 0.954, 22.173], [10.327, 6.288, 18.239], [5.399, 8.928, 21.976], [6.954, 0.84, 18.549], [5.187, 10.352, 17.496], [5.401, 6.205, 22.171], [7.373, 1.94, 16.891], [7.148, 8.976, 23.936], [3.479, 10.226, 20.3], [7.151, 3.727, 23.937], [5.34, 7.36, 17.929], [0.148, 3.726, 23.934], [0.15, 5.094, 22.461], [8.901, 7.679, 23.564], [8.901, 6.206, 22.174], [2.363, 2.295, 18.455], [8.934, 3.78, 19.908], [3.469, 4.5, 16.377], [0.565, 2.393, 13.779], [7.512, 2.438, 19.6], [1.472, 9.066, 15.2], [2.153, 1.995, 15.256], [9.084, 2.275, 14.606], [8.821, 10.333, 18.214], [9.998, 5.926, 14.486], [4.668, 5.932, 14.003], [10.494, 0.344, 13.077], [0.798, 4.062, 12.286], [0.268, 0.927, 18.528], [8.941, 4.735, 18.09], [7.154, 6.261, 17.272], [5.022, 2.14, 15.157], [8.362, 10.091, 15.2]]}, "structure_after_r2SCAN": {"cell_angstrom": [10.5, 10.5, 29.0], "elements": "O O O O O O Si O Si Si Si O O O O O Si Si Si O O O O O O Si Si Si O O O Si O O O O Si O O O O Si O O O O Si Si O O Si Si O O Si O O O O O Si Si Si Si O O O Si O O O Si O O Hf O O Hf Hf Hf O O O Hf O O O O Hf O O O Hf O O Hf O O O O Hf O Hf O O Hf O O O O O O Hf Hf Hf O Hf Hf O O O Hf Hf O Hf O O O Hf O Hf O O O O O O O O Hf Hf O O Hf O Eu O Rb O O O Eu Rb O O Eu O Eu Rb Rb", "tags": "0100011001001011101011011001110111101000011011110111000011000001101010102222111211211221221221212221112212222111221111111222111212112121212222111111111111111111", "positions_angstrom": [[2.609, 7.785, 8.047], [6.253, 5.52, 11.528], [5.663, 5.964, 8.264], [4.306, 8.141, 6.099], [8.296, 1.01, 5.936], [7.563, 7.906, 11.772], [9.461, 0.66, 11.973], [8.242, 5.737, 7.259], [5.286, 4.387, 8.198], [9.276, 3.856, 11.237], [10.488, 8.053, 6.213], [6.395, 3.799, 7.189], [2.903, 3.081, 11.588], [2.153, 3.563, 5.479], [5.369, 2.86, 12.01], [1.398, 9.863, 8.993], [1.992, 4.451, 11.329], [8.825, 5.439, 5.773], [1.304, 8.246, 8.865], [3.838, 4.085, 7.536], [4.647, 1.23, 9.978], [2.592, 5.878, 11.856], [0.274, 1.742, 5.769], [5.313, 3.83, 9.695], [3.052, 8.534, 12.249], [6.728, 1.001, 6.266], [0.624, 3.317, 6.013], [4.043, 9.705, 12.861], [7.763, 6.678, 9.573], [9.926, 0.063, 10.534], [6.477, 1.127, 7.894], [5.653, 0.292, 9.054], [0.728, 7.445, 12.988], [6.67, 9.972, 10.044], [7.673, 3.476, 10.874], [6.797, 8.0, 7.283], [0.699, 3.494, 9.116], [1.538, 8.068, 5.695], [9.853, 0.628, 7.964], [2.889, 5.972, 6.024], [6.051, 10.086, 5.842], [1.869, 7.418, 11.887], [1.043, 1.94, 9.487], [4.785, 4.361, 5.119], [3.668, 0.724, 12.324], [1.843, 4.469, 9.722], [4.118, 1.962, 11.377], [0.302, 0.512, 9.257], [9.567, 6.902, 5.475], [9.785, 3.955, 9.706], [6.951, 9.428, 11.554], [7.626, 6.396, 11.157], [9.976, 4.324, 5.443], [4.895, 9.647, 8.164], [7.15, 6.618, 8.076], [6.222, 2.207, 5.282], [5.542, 9.382, 12.32], [1.305, 7.629, 10.356], [7.487, 4.775, 5.01], [0.604, 3.731, 7.568], [3.409, 4.463, 6.002], [5.507, 8.925, 6.845], [6.265, 3.812, 5.568], [6.181, 3.93, 11.06], [4.082, 9.761, 14.455], [0.049, 7.833, 7.865], [9.526, 2.29, 11.805], [2.859, 7.511, 6.464], [8.854, 5.482, 11.793], [9.984, 9.557, 5.864], [7.975, 10.487, 12.244], [9.77, 0.587, 6.357], [8.811, 4.178, 21.736], [1.818, 9.429, 21.743], [7.062, 10.842, 22.222], [3.562, 1.783, 23.75], [1.447, 5.422, 17.929], [3.551, 1.138, 18.386], [1.626, 4.272, 19.623], [5.313, 2.93, 23.324], [5.055, 2.339, 18.918], [1.966, 10.421, 17.914], [3.567, 9.474, 23.702], [1.894, 9.222, 19.639], [0.17, 8.374, 19.078], [1.815, 6.707, 21.934], [7.064, 7.033, 23.746], [0.015, 5.561, 20.074], [7.063, 5.592, 22.22], [1.814, 4.179, 21.739], [7.117, 5.335, 20.148], [5.316, 4.176, 21.738], [3.563, 10.842, 22.225], [7.916, 5.344, 15.299], [8.813, 9.426, 21.74], [3.698, 6.407, 17.717], [0.065, 7.033, 23.748], [5.312, 1.455, 21.936], [7.064, 1.784, 23.746], [8.382, 7.723, 18.61], [8.557, 3.592, 16.072], [10.321, 2.981, 16.806], [8.812, 2.93, 23.321], [3.565, 4.224, 23.696], [0.661, 4.658, 14.862], [1.816, 8.178, 23.326], [1.814, 1.456, 21.935], [0.063, 1.784, 23.748], [3.565, 7.031, 23.746], [6.466, 8.227, 15.535], [3.362, 7.629, 16.148], [3.585, 4.975, 19.882], [0.064, 10.843, 22.224], [3.564, 5.592, 22.22], [8.836, 9.42, 19.586], [2.774, 7.642, 19.057], [5.525, 4.192, 19.583], [1.78, 3.912, 16.346], [10.051, 7.248, 16.208], [0.046, 10.585, 20.126], [5.48, 5.208, 17.919], [5.314, 8.179, 23.322], [1.814, 2.929, 23.324], [0.063, 9.475, 23.699], [4.852, 8.939, 16.28], [-0.006, 3.033, 19.688], [7.173, 10.587, 20.026], [8.813, 1.454, 21.934], [10.229, 6.72, 18.076], [5.312, 9.427, 21.737], [6.826, 1.241, 18.369], [5.095, 10.759, 17.332], [5.314, 6.704, 21.931], [7.229, 2.25, 16.658], [7.061, 9.475, 23.696], [3.379, 10.73, 20.07], [7.064, 4.226, 23.698], [5.232, 7.764, 17.847], [0.061, 4.226, 23.695], [0.063, 5.594, 22.221], [8.814, 8.179, 23.325], [8.814, 6.706, 21.934], [2.268, 2.764, 18.289], [8.826, 4.233, 19.695], [3.457, 4.887, 16.256], [0.516, 2.534, 13.776], [7.44, 2.889, 19.314], [1.349, 9.305, 15.181], [2.162, 2.297, 15.291], [8.944, 2.778, 14.378], [8.692, 10.716, 17.992], [9.818, 6.211, 14.258], [4.68, 6.202, 13.974], [10.418, 0.377, 13.219], [0.517, 4.183, 12.006], [0.178, 1.364, 18.247], [8.877, 5.115, 17.861], [7.094, 6.672, 17.124], [4.939, 2.41, 14.977], [8.235, 10.402, 15.129]]}, "run_times": ["melt and quench of 2 cells with the learned potential PET-MAD, 64 runs (160 atoms): 1,997 to 6,272 s each on 4 vCPUs (AMD EPYC, Intel Xeon).", "r²SCAN relaxation in VASP, 124 runs (160 atoms): 859 to 5,820 s each on 16 vCPUs (AMD EPYC, Intel Xeon).", "HSE06 single point in VASP, 4 runs (160 atoms): 1,174 to 1,704 s each on 16 vCPUs (AMD EPYC).", "r²SCAN relaxation in VASP, with no result as it passed its time limit: 24,004 s on 16 vCPUs (AMD EPYC)."]}